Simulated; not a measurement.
{"formula": "Co5Al2GeB2", "space_group": "P4/mbm", "property": "plasma frequency and Fermi velocity", "method": {"name": "r²SCAN", "program": "The DFT code and BoltzTraP2 26.3.1", "known_error": "In our tests on 28 metals, its plasma frequencies missed the measured ones by 13% in the median and were mostly too high, most of all in the magnets Fe and FeSn, at 1.7 and 2.6 times the measured."}, "notes": ["BoltzTraP2 interpolated the bands from 285 irreducible k-points. The sums over the Fermi surface are at 300 K, without spin–orbit coupling. The plasma frequency is Drude's, unscreened. All electrons are taken to have one mean free path λ, which isn't calculated. Correlations that make electrons heavier are left out.", "These are the figures of the magnetic order that is given, and can change much with that order.", "The remaining notes are on the crystal's structure and ground state.", "r²SCAN puts the magnetic metals Cr, Fe and Co too low in energy beside many of their compounds, so one that has been made can seem unstable, most of all where that element is among its competing phases."], "caution": "The crystal's structure or ground state is in some doubt; see the notes after the results.", "structure": {"cell": {"a": 8.482, "c": 2.793}, "sites": [["Co", "2c", 0, 0.5, 0.5], ["Co", "8j", 0.0739, 0.2146, 0.5], ["Al", "4g", 0.1736, 0.6736, 0], ["Ge", "2a", 0, 0, 0], ["B", "4g", 0.3761, 0.8761, 0]], "relaxed_in": "r²SCAN", "starting_structure": "a calculated one from the Alexandria database"}, "values": {"plasma_frequency_eV": 3.11, "rms_fermi_velocity_1e5_m_per_s": 3.66, "resistivity_times_mean_free_path_1e-16_ohm_m2": 20.3, "lowest_plasma_frequency_eV": 2.09, "highest_plasma_frequency_eV": 4.5, "resistivity_times_mean_free_path_along_best_axis_1e-16_ohm_m2": 10.8, "resistivity_times_mean_free_path_along_worst_axis_1e-16_ohm_m2": 36.5, "spin_polarisation_of_current_percent": 21}, "ground_state": {"method": "r²SCAN", "program": "dft", "energy_above_hull_meV_per_atom": 35, "magnetic_order": "ferromagnetic", "kind_of_order_is_decided_in_this_method": false}, "notes_on_the_results": {"notes": ["The plasma frequency is 2.09 eV in the ab plane and 4.50 along c, with a root mean square of 3.11.", "The resistivity times λ is 36.5 × 10⁻¹⁶ Ω m² in the ab plane and 10.8 along c, with a harmonic mean of 20.3.", "The mean plasma frequency is 2.41 eV for the majority spin and 1.95 eV for the minority spin, which add in squares. In these sums the two spins have 0.19 and 0.09 states per eV and atom, with root-mean-square velocities of 3.48 and 4.00 × 10⁵ m/s. With one relaxation time, the current's spin polarisation is 21%, in favour of the majority spin.", "The remaining notes are on the crystal's structure and ground state.", "The magnetic order is undecided, since the lowest states are too close to rank with confidence. DFT often gives a metal weak moments that the real one lacks, so this one's may not be real."]}, "run_times": {"this_property": ["r²SCAN single point with band energies, 5 runs (20 atoms, 450 k-points, spin-polarised): from 29 s (bands at 122 k-points) to 52 s (bands at 320 k-points) on 16 vCPUs, summing to 3.5 min.", "BoltzTraP2, band interpolation and Boltzmann transport, 3 runs (20 atoms): from 6 s (22 bands, 54 irreducible k-points) to 8 s (23 bands, 285 irreducible k-points) on 4 vCPUs (AMD EPYC), summing to 20 s.", "Together these used 57 vCPU-minutes."]}}